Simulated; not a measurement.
{"subject": "Diffusion of one Mn adatom at a close-packed step of Pd(100)", "series": ["Adatoms at a close-packed step of Pd(100), in which the adatom changes", "Mn adatoms at a close-packed step of metals' fcc (100) faces, in which the substrate's metal changes"], "substrate": "The cell has Pd₈₀ and one adatom, in 10.96 × 12.56 Å at 84°, and is 23.5 Å high. It was cut from the fcc crystal (a = 3.875 Å in PBEsol), with close-packed rows along x, and its lowest 40 atoms are held. The slab is the vicinal (9 1 1) face, whose straight steps have no kinks and lie only four or five rows apart. The clean slab was relaxed in each semilocal method, also from one random shake, which found nothing lower by over 0.02 eV. No other reconstruction was tried, whatever the real face does.", "method": {"PBEsol": "Plane-wave PAW in the DFT code, with a cutoff of 420 eV (the middle of a smooth one), 3 × 3 k-points centred on Γ, Gaussian smearing of 0.15 eV extrapolated to zero, and a dipole correction. Spin is collinear, with a free moment. Each site and saddle is converged to 0.03 eV/Å on DFT's own forces, and each saddle's DFT curvature along its path is negative or nearly zero, unless a doubt says otherwise. Forces had an SCF tolerance of 1e-6 eV an atom, which is looser than the default. Each energy had the default, and the program's search for lower electronic states. In a magnetic slab that search keeps the order of the slab's moments.", "r²SCAN+rVV10": "Converged in the same way at its own lattice constant (+0.4%), with a cutoff of 510 eV. Its points began at PBEsol's, and it had no search of its own for other sites or paths.", "RPBE": "Converged in the same way at its own lattice constant (+2.7%), with a cutoff of 420 eV. Its points began at PBEsol's, and it had no search of its own for other sites or paths.", "search": "The learned potential PET-OMat-S v1.0.0, corrected to this case's 30 PBEsol points, proposed the structures. From 20 unlike places it found 4 sites and traced 6 paths between sites, and 1 exchange with one surface atom, of which DFT followed the lowest if it came within about 0.6 eV of the hops. Every energy here is DFT's, but which sites a saddle joins, and the stability of each point in other directions, rest on that corrected potential.", "left_out": "The energies have no zero-point or thermal part, and no spin–orbit coupling. The cell is neutral, and the surface has no defects but those named."}, "known_errors": ["Against 5 measured barriers along steps, r²SCAN+rVV10's median error is 35% (0.27 eV), and against 10 measured Ehrlich–Schwoebel barriers it is 0.15 eV (120% of their mean size), with 0.68 eV the worst. PBEsol's are 39% and 136%, and RPBE's 30% and 98%. Always guessing the median measured value would err by 18% and 0.05 eV (44%), so both miss our marks. It was noticed afterwards that one measured descent probably counts from a trap at the step's brink. Counted so, r²SCAN+rVV10's median error falls to 0.10 eV (85%), which still misses. Real steps have kinks, at which descent can be easier. On flat faces, mostly of metals, r²SCAN+rVV10's barriers have a median error of 26% against 87 measurements, which misses our mark of 20%.", "Against 26 measured adsorption energies of metal atoms, nearly all on metals, r²SCAN+rVV10's median error is 26% (0.53 eV; always guessing the measured median gives 15%), and it binds too strongly in 21. That misses our mark of 10%.", "A harder search from other starts, begun on another potential, was made for 7 random cases of this sort (1 slower one had not ended, and may do worse). It changed none of 27 barriers by over 0.03 eV, and 1 more had a value in only one of the searches. Rearranged structures are only met by chance, and it met one over 0.1 eV below the usual search's lowest in none of those cases.", "In 4 random cases at steps, one more layer with a finer k-mesh and more vacuum changed barriers by a mean of 0.02 eV (4% of their mean size) and at most 0.05 eV, and adsorption energies by a mean of 0.01 eV (1% or less of their mean size) and at most 0.01 eV. It changed one case's Ehrlich–Schwoebel barriers by more, from +0.09 to -0.06 eV by a hop, and from -0.07 to -0.16 by exchange. Wider terraces weren't tried. "], "meanings": "An adsorption energy is from the clean slab and the free atom, and is negative where the atom binds. The terrace's hop runs along the step, between the first and second rows behind the edge's own. A barrier for descending counts from the lowest site at the brink, or from the terrace's if the brink has none. An Ehrlich–Schwoebel barrier is the descent's saddle less that of the terrace's hop. In an exchange the adatom takes the place of an atom of the edge, and pushes it out to the step's foot. Exchange on the terrace and along the foot isn't covered, though on some (100) faces it is the terrace's easier move.", "doubts": ["Some of these results are doubtful; see the notes after them."], "energies_eV": {"barrier for hopping on the terrace": {"PBEsol": 0.838, "r²SCAN+rVV10": 0.773, "RPBE": 0.726}, "barrier for hopping along the step's foot": {"PBEsol": 0.539, "r²SCAN+rVV10": 0.494, "RPBE": 0.453}, "barrier for descending by a hop": {"PBEsol": 1.091, "r²SCAN+rVV10": 1.055, "RPBE": 0.948}, "Ehrlich–Schwoebel barrier, by a hop": {"PBEsol": 0.36, "r²SCAN+rVV10": 0.419, "RPBE": 0.301}, "barrier for descending by exchange": {"PBEsol": 0.573, "r²SCAN+rVV10": 0.648, "RPBE": 0.456}, "Ehrlich–Schwoebel barrier, by exchange": {"PBEsol": -0.157, "r²SCAN+rVV10": 0.012, "RPBE": -0.191}, "energy at the step's foot, from the terrace": {"PBEsol": -0.429, "r²SCAN+rVV10": -0.421, "RPBE": -0.337}, "adsorption energy at the step's foot": {"PBEsol": -4.918, "r²SCAN+rVV10": -4.643, "RPBE": -3.835}}, "agreement_between_methods": ["The barrier for hopping along the step's foot spans 0.086 eV among these 3 methods, or 17% of their mean size.", "The adsorption energy at the step's foot spans 1.083 eV among these 3 methods, or 24% of their mean size.", "Of descent by a hop and descent by exchange, descent by exchange is lower in PBEsol, r²SCAN+rVV10 and RPBE."], "rates_per_second": {"about": "At 25, 100, 250 and 400 °C, for crossing one copy of that saddle from the site that its barrier counts from, by transition-state theory with no tunnelling or recrossing. Every method takes PBEsol's prefactors, which treat the adatom alone, on a held slab, as a quantum harmonic oscillator. The prefactors haven't been checked against measurements, and an error of 0.1 eV in a barrier changes a rate 49-fold at 25 °C and 5.6-fold at 400 °C.", "hopping on the terrace": {"prefactor": "3.9e12, 3.9e12, 3.9e12, 3.9e12 (from vibrations of 4.5, 4.6 and 5.3 THz at the site, and 4.5 and 6.3 THz across the saddle)", "PBEsol": "2.7e-2, 1.9e1, 3.3e4, 2.1e6", "r²SCAN+rVV10": "3.3e-1, 1.4e2, 1.4e5, 6.3e6", "RPBE": "2.1e0, 6.1e2, 3.9e5, 1.4e7", "fastest_over_slowest": "78, 33, 12, 6.9"}, "hopping along the step's foot": {"prefactor": "4.4e12, 4.4e12, 4.4e12, 4.4e12 (from vibrations of 4.1, 4.3 and 5.4 THz at the site, and 3.4 and 6.3 THz across the saddle)", "PBEsol": "3.4e3, 2.3e5, 2.8e7, 4.1e8", "r²SCAN+rVV10": "2.0e4, 9.4e5, 7.7e7, 8.8e8", "RPBE": "9.8e4, 3.4e6, 1.9e8, 1.8e9", "fastest_over_slowest": "28, 15, 6.7, 4.4"}, "descending by a hop": {"prefactor": "4.1e12, 4.1e12, 4.1e12, 4.0e12 (from vibrations of 4.4, 4.5 and 5.3 THz at the site, and 4.3 and 6.1 THz across the saddle)", "PBEsol": "1.5e-6, 7.5e-3, 1.3e2, 2.7e4", "r²SCAN+rVV10": "6.0e-6, 2.3e-2, 2.8e2, 5.1e4", "RPBE": "3.9e-4, 6.4e-1, 3.0e3, 3.2e5", "fastest_over_slowest": "2.6e2, 85, 24, 12"}, "descending by exchange": {"prefactor": "3.9e12, 3.9e12, 3.9e12, 3.9e12 (assumed to be that for hopping on the terrace, so these rates may be tenfold off or more)", "PBEsol": "8.0e2, 7.1e4, 1.2e7, 2.0e8", "r²SCAN+rVV10": "4.3e1, 6.9e3, 2.2e6, 5.4e7", "RPBE": "7.6e4, 2.7e6, 1.6e8, 1.5e9", "fastest_over_slowest": "1.8e3, 3.9e2, 71, 27"}}, "sites_and_saddles_in_PBEsol": {"terrace site": {"nearest_neighbours_A": "4 Pd at 2.48", "distance_beyond_the_edge's_row_A": -4.03, "height_over_the_edge's_row_A": 1.59, "most_displaced_atom_of_the_slab": "Pd, by 0.08 Å", "adatom's_Bader_charge_e": 0.71, "adatom's_Hirshfeld_moment_muB": 4.29, "cell's_moment_muB": 2.64, "change_in_the_work_function_eV": -0.32, "atoms_around_the_adatom_A": "Mn 0.00 0.00 0.00; Pd -1.42 -1.17 -1.66; Pd 1.42 -1.17 -1.66; Pd 1.41 1.61 -1.26; Pd -1.41 1.61 -1.26; Pd 0.00 0.50 -3.34"}, "saddle on the terrace": {"energy_over_the_terrace_site_eV": 0.838, "nearest_neighbours_A": "2 Pd at 2.36", "distance_beyond_the_edge's_row_A": -4.02, "height_over_the_edge's_row_A": 1.89, "most_displaced_atom_of_the_slab": "Pd, by 0.11 Å", "adatom's_Bader_charge_e": 0.68, "adatom's_Hirshfeld_moment_muB": 4.54, "cell's_moment_muB": 3.45, "change_in_the_work_function_eV": -0.49, "adatom's_rough_share_of_the_motion_along_the_path": 0.95, "atoms_around_the_adatom_A": "Mn 0.00 0.00 0.00; Pd 0.00 -1.19 -2.04; Pd 0.00 1.72 -1.62; Pd 2.72 1.60 -1.56; Pd -2.72 -1.09 -1.96; Pd -2.72 1.60 -1.57; Pd 2.72 -1.09 -1.96; Pd -1.37 0.54 -3.67; Pd 1.37 0.54 -3.67"}, "site at the brink": {"energy_over_the_terrace_site_eV": 0.107, "nearest_neighbours_A": "1 Pd at 2.47, 1 Pd at 2.48, 2 Pd at 2.49", "distance_beyond_the_edge's_row_A": -1.32, "height_over_the_edge's_row_A": 1.57, "most_displaced_atom_of_the_slab": "Pd, by 0.08 Å", "adatom's_Bader_charge_e": 0.69, "adatom's_Hirshfeld_moment_muB": 4.3, "cell's_moment_muB": 2.51, "change_in_the_work_function_eV": -0.34, "atoms_around_the_adatom_A": "Mn 0.00 0.00 0.00; Pd -1.42 -1.16 -1.67; Pd 1.42 -1.16 -1.67; Pd 1.41 1.59 -1.30; Pd -1.41 1.59 -1.30; Pd 0.00 0.54 -3.35"}, "saddle of the descent by a hop": {"energy_over_the_terrace_site_eV": 1.198, "nearest_neighbours_A": "2 Pd at 2.37", "distance_beyond_the_edge's_row_A": 0.63, "height_over_the_edge's_row_A": 1.78, "most_displaced_atom_of_the_slab": "Pd, by 0.09 Å", "adatom's_Bader_charge_e": 0.63, "adatom's_Hirshfeld_moment_muB": 4.63, "cell's_moment_muB": 3.1, "change_in_the_work_function_eV": -0.57, "adatom's_rough_share_of_the_motion_along_the_path": 0.98, "atoms_around_the_adatom_A": "Mn 0.00 0.00 0.00; Pd 1.45 -0.34 -1.84; Pd -1.46 -0.34 -1.84; Pd 0.00 1.44 -3.30; Pd 1.37 -3.00 -2.20; Pd -1.37 -3.00 -2.20; Pd 0.00 -1.34 -3.88"}, "saddle of the descent by exchange": {"energy_over_the_terrace_site_eV": 0.68, "nearest_neighbours_A": "2 Pd at 2.34, 1 Pd at 2.41, 1 Pd at 2.59, 1 Pd at 2.62", "distance_beyond_the_edge's_row_A": -0.96, "height_over_the_edge's_row_A": 0.78, "most_displaced_atom_of_the_slab": "Pd, by 1.14 Å, with its neighbours 1 Mn at 2.34, 1 Pd at 2.56, 1 Pd at 2.65, 1 Pd at 2.72 Å", "adatom's_Bader_charge_e": 0.74, "adatom's_Hirshfeld_moment_muB": 3.86, "cell's_moment_muB": 2.6, "change_in_the_work_function_eV": -0.13, "adatom's_rough_share_of_the_motion_along_the_path": 0.49, "atoms_around_the_adatom_A": "Mn 0.00 0.00 0.00; Pd -1.07 2.08 -0.13; Pd -1.02 -1.88 -0.95; Pd 2.02 1.19 -0.56; Pd 1.84 -1.58 -0.90; Pd 0.49 0.08 -2.57; Pd -2.16 0.08 -2.54; Pd 0.52 2.80 -2.12; Pd -3.57 1.13 -0.59; Pd 0.49 -2.65 -3.05; Pd -3.67 -1.58 -0.97; Pd 3.25 0.08 -2.66"}, "site at the step's foot": {"energy_over_the_terrace_site_eV": -0.429, "nearest_neighbours_A": "2 Pd at 2.50, 2 Pd at 2.57, 1 Pd at 2.68", "distance_beyond_the_edge's_row_A": 2.75, "height_over_the_edge's_row_A": -0.18, "most_displaced_atom_of_the_slab": "Pd, by 0.08 Å", "adatom's_Bader_charge_e": 0.75, "adatom's_Hirshfeld_moment_muB": 4.28, "cell's_moment_muB": 3.34, "change_in_the_work_function_eV": -0.19, "atoms_around_the_adatom_A": "Mn 0.00 0.00 0.00; Pd 1.43 -1.00 -1.79; Pd -1.43 -1.00 -1.79; Pd -1.38 1.70 -1.33; Pd 1.38 1.70 -1.33; Pd 0.00 -2.67 -0.21; Pd 0.00 0.61 -3.48; Pd -2.75 -2.75 -0.23; Pd 2.75 -2.75 -0.23"}, "saddle along the step's foot": {"energy_over_the_terrace_site_eV": 0.11, "nearest_neighbours_A": "1 Pd at 2.38, 1 Pd at 2.60, 1 Pd at 2.68, 1 Pd at 2.69", "distance_beyond_the_edge's_row_A": 2.4, "height_over_the_edge's_row_A": 0.2, "most_displaced_atom_of_the_slab": "Pd, by 0.23 Å", "adatom's_Bader_charge_e": 0.74, "adatom's_Hirshfeld_moment_muB": 4.46, "cell's_moment_muB": 4.66, "change_in_the_work_function_eV": -0.24, "adatom's_rough_share_of_the_motion_along_the_path": 0.96, "atoms_around_the_adatom_A": "Mn 0.00 0.00 0.00; Pd 0.00 -0.64 -2.29; Pd 0.00 2.04 -1.62; Pd 1.36 -2.26 -0.52; Pd -1.36 -2.26 -0.52; Pd 2.74 -0.54 -2.05; Pd -2.74 -0.55 -2.05; Pd 2.73 2.11 -1.69; Pd -2.73 2.11 -1.69"}}, "clean_surface": {"work_function_eV": {"PBEsol": 5.15, "r²SCAN+rVV10": 5.07, "RPBE": 4.82}, "largest_Hirshfeld_moment_of_an_atom_muB": {"PBEsol": 0.0, "r²SCAN+rVV10": 0.48, "RPBE": 0.33}}, "free_atom": {"moment_muB": {"PBEsol": 5.0, "r²SCAN+rVV10": 5.0, "RPBE": 5.0}}, "notes_on_the_results": {"doubts": ["The clean slab is magnetic in r²SCAN+rVV10 (up to 0.48 μB on an atom) and RPBE (up to 0.33 μB on an atom), but not in PBEsol. That magnetism may be an error of the functional, which its values then carry."]}, "run_times": ["r²SCAN+rVV10 relaxation of a bulk metal in the DFT code (1 atoms): 9 s on 8 vCPUs (AMD EPYC).", "r²SCAN+rVV10 relaxation of a clean slab (80 atoms): 90 s on one H100.", "PBEsol relaxation of a bulk metal in the DFT code (1 atoms): 7 s on 8 vCPUs (AMD EPYC).", "PBEsol relaxation of a clean slab, 2 runs (80 atoms): 15 to 28 s each on one H100.", "search for sites and paths on the learned potential PET-OMat-S v1.0.0 (81 atoms): 269 s on 8 vCPUs (Intel Xeon).", "PBEsol single points that steer the search in the DFT code, 8 runs (81 atoms): 16 to 20 s each on one H100.", "search for sites and paths on the learned potential PET-OMat-S v1.0.0, corrected to the DFT points so far, 3 runs (81 atoms): 120 to 206 s each on 8 vCPUs (Intel Xeon).", "PBEsol points that settle a minimum, and its search for lower states, in the DFT code, 3 runs (81 atoms): 35 to 38 s each on one H100.", "PBEsol points that settle a saddle, and its search for lower states, in the DFT code, 4 runs (81 atoms): 36 to 42 s each on one H100.", "PBEsol single point of a clean slab, with the search for lower states, in the DFT code (80 atoms): 31 s on one H100.", "PBEsol states of a free atom in the DFT code (1 atoms): 10 s on 8 vCPUs (AMD EPYC).", "PBEsol single points for the adatom's vibrations in the DFT code, 6 runs (81 atoms): 31 to 40 s each on one H100.", "r²SCAN+rVV10 single point of a clean slab, with the search for lower states, in the DFT code (80 atoms): 32 s on one H100.", "r²SCAN+rVV10 states of a free atom in the DFT code (1 atoms): 39 s on 8 vCPUs (AMD EPYC).", "r²SCAN+rVV10 points that settle a minimum, and its search for lower states, in the DFT code, 3 runs (81 atoms): 51 to 56 s each on one H100.", "r²SCAN+rVV10 points that settle a saddle, and its search for lower states, in the DFT code, 4 runs (81 atoms): 55 to 74 s each on one H100.", "RPBE relaxation of a bulk metal in the DFT code (1 atoms): 12 s on 8 vCPUs (AMD EPYC).", "RPBE relaxation of a clean slab, 2 runs (80 atoms): 16 to 27 s each on one H100.", "RPBE single point of a clean slab, with the search for lower states, in the DFT code (80 atoms): 23 s on one H100.", "RPBE states of a free atom in the DFT code (1 atoms): 13 s on 8 vCPUs (AMD EPYC).", "RPBE points that settle a minimum, and its search for lower states, in the DFT code, 3 runs (81 atoms): 38 to 53 s each on one H100.", "RPBE points that settle a saddle, and its search for lower states, in the DFT code, 4 runs (81 atoms): 38 to 44 s each on one H100."]}